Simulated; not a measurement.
{"formula": "EuCr2As2", "space_group": "I4/mmm", "property": "magnetic ordering temperature, exchange couplings and magnons", "method": {"name": "r²SCAN+U (U = 5.4 eV on Eu) linear response, with a classical Monte Carlo", "program": "The DFT code and UppASD 6.0.2"}, "notes": ["The spins are turned slightly, with all the electrons free to relax, and the energy is mapped on E = −Σ J e·e over pairs of unit vectors, so a positive J favours parallel spins.", "The Curie–Weiss temperature is much rougher than an ordering temperature, and can have the wrong sign where couplings compete.", "A coupling's neighbours are the number of such pairs that an atom of its first site has, on average.", "The remaining notes are on the crystal's structure and ground state.", "r²SCAN puts Eu's filled 4f levels too high, which narrows the gap of a compound of divalent Eu or closes it, and its volume can be 5% too small.", "r²SCAN can give a metal moments that are too large, or that the real one lacks, and can choose the wrong order.", "r²SCAN's large moments on Cr made several metals' volumes over 5% too large in our tests."], "caution": "Some of these results are doubtful; see the notes after them.", "values": {"neel_temperature_K": 885, "mean_field_temperature_K": 1330, "curie_weiss_temperature_K": 75, "model_keeps_the_order": true, "magnon_bandwidth_meV": 397, "mean_spins_with_what_they_induce_μB": {"Eu": 7.05, "Cr": 3.24}, "chief_couplings": [{"pair": "Cr–Cr", "distance_Å": 2.86, "neighbours": 4, "spins": "opposed", "J_meV": -33.6}, {"pair": "Cr–Cr", "distance_Å": 4.05, "neighbours": 4, "spins": "parallel", "J_meV": 58.5}, {"pair": "Cr–Cr", "distance_Å": 5.72, "neighbours": 4, "spins": "parallel", "J_meV": -11.5}, {"pair": "Cr–Cr", "distance_Å": 8.09, "neighbours": 2, "spins": "parallel", "J_meV": -7.4}, {"pair": "Cr–Cr", "distance_Å": 8.09, "neighbours": 2, "spins": "parallel", "J_meV": -4.7}, {"pair": "Cr–Cr", "distance_Å": 10.31, "neighbours": 4, "spins": "opposed", "J_meV": -3.5}, {"pair": "Cr–Cr", "distance_Å": 10.31, "neighbours": 4, "spins": "opposed", "J_meV": -1.9}, {"pair": "Eu–Cr", "distance_Å": 3.66, "neighbours": 8, "spins": "half opposed", "J_meV": 0.9}, {"pair": "Eu–Cr", "distance_Å": 5.46, "neighbours": 16, "spins": "half opposed", "J_meV": 1.4}, {"pair": "Eu–Eu", "distance_Å": 4.05, "neighbours": 4, "spins": "parallel", "J_meV": 1.1}]}, "structure": {"cell": {"a": 4.045, "c": 12.203}, "sites": [["Eu", "2a", 0, 0, 0], ["Cr", "4d", 0, 0.5, 0.25], ["As", "4e", 0, 0, 0.3728]], "relaxed_in": "r²SCAN", "starting_structure": "a calculated one from the Materials Project"}, "measured": ["The measured magnetic order of its Cr atoms is antiferromagnetic, in a G-type pattern (quoted by Filsinger et al., arXiv:1701.03127, 2017).", "The measured magnetic order of its Eu atoms is ferromagnetic (quoted by Filsinger et al., arXiv:1701.03127, 2017).", "The measured Néel temperature of its Cr atoms is 680 ± 40 K, by neutron diffraction (quoted by Das et al., arXiv:1705.04246, 2017).", "The measured Weiss temperature is 22 K, along c, from the magnetic susceptibility, on a single crystal (Paramanik et al., arXiv:1405.0996, 2014).", "The measured Weiss temperature is 19 K, in the basal plane, from the magnetic susceptibility, on a single crystal (Paramanik et al., arXiv:1405.0996, 2014).", "A real order can be non-collinear, or repeat over a longer distance than any of the few arrangements that are calculated.", "A measured Weiss temperature is the intercept of a fit, and depends on the range that is fitted and on the crystal field as well as on the exchange."], "ground_state": {"method": "r²SCAN", "program": "dft", "energy_above_hull_meV_per_atom": 0, "magnetic_order": "antiferromagnetic", "kind_of_order_is_decided_in_this_method": null}, "notes_on_the_results": {"notes": ["Europium's couplings are weak, so they can be sensitive to the PAW data, to the U, and to the orbitals on which that acts, which here are orthogonalised pseudo-atomic ones.", "In this calculation it is a metal.", "All of one atom's couplings add up to: Eu +7.96, Cr +344 meV. In such a sum each counts as positive where it favours this order. The model fades them out between 12 and 24 Å, and each sum is of the faded ones, though the chief couplings are given whole. In the model, parallel spins lie 105 meV per spin above this order, with the structure held.", "This order isn't quite stable in the model, but cooling it in UppASD finds nothing that is lower by a thousandth of its energy.", "The magnons are from linear spin-wave theory without anisotropy, and a softer mode lies below the long waves, so no speed is given for them. The higher magnons would be broadened by the electrons' spin flips.", "The response is on a k-mesh of 432 points, with a smearing of 0.1 eV.", "A metal's distant couplings converge slowly. In our test on 142 metals of up to 16 atoms, by the force theorem, a k-mesh 1.5 times as fine, with the couplings faded out by 36 Å, changed the mean-field temperature by a median 1%. It changed those stiffnesses and magnon speeds that we would give as values by a median 3%, and one in ten by over 14%, and it reversed the order's stability against small turns in 9 of the metals.", "The remaining notes are on the crystal's structure and ground state.", "Whether the kind of order is decided isn't given, since it didn't pass our checks.", "In its magnetic order, a distortion shifts atoms by up to 0.01 Å, which is averaged out in the structure that is given."]}, "run_times": {"this_property": ["r²SCAN+U single point (10 atoms, 100 k-points, spin-polarised, light settings): 17 s on 4 vCPUs (AMD EPYC).", "r²SCAN+U single point with exchange couplings (10 atoms, 432 k-points, spin-polarised): 8.7 min on 16 vCPUs (Intel Xeon).", "UppASD, classical Heisenberg Monte Carlo temperature scan with the model's ground state and spin waves (6 spins and 5,290 couplings per cell, supercells of some thousands of spins): 11 min on 4 vCPUs (AMD EPYC).", "Together these used 3.1 vCPU-hours."]}}